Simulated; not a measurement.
{"formula": "Ag3VO4", "space_group": "C2/c", "property": "each d shell's own U and V, and the gap and moments with them", "method": {"name": "linear response for U and V in r²SCAN, starting from the crystal as relaxed in r²SCAN", "program": "dft", "settings": {"element": "V"}, "run_in": "r²SCAN+U+V", "as_run": ["The DFT code calculated U and V by linear response in r²SCAN, without spin and with no atom moved, and repeated that until they were self-consistent."], "by_quantity": ["band gap: r²SCAN with its own U and V"], "in_general": "U, the repulsion within a d shell, and V, that with the ligands' p shells, come from their occupations' response to shifted levels, self-consistently in r²SCAN, on the ground state's structure and magnetic order. A U belongs to its functional and orbitals, here the 2+ ions'. Gaps missed measured ones by 0.4 eV on average in chlorides, bromides and chalcogenides, and 1 in oxides. MnF₂'s is over 3 eV too narrow. The DFT code calculates the states, their responses and each U and V. Our own scripts take means, gaps and orbitals' shares from its outputs, and the middle of any V that it gives only as a range.", "caveats": ["U and V are calculated, but the orbitals on which they act were chosen here partly for giving gaps nearer to some measured ones, perhaps including this crystal's."]}, "notes": ["The DFT code calculated U and V by linear response in r²SCAN, without spin and with no atom moved, and repeated that until they were self-consistent."], "values": {"mean_U_by_linear_response_in_r²SCAN_in_eV": 6.64, "mean_V_to_the_ligands_by_linear_response_in_r²SCAN_in_eV": 1.5, "band_gap_by_r²SCAN+U+V_in_eV": 1.14, "band_gap_by_r²SCAN+U_with_its_own_U_and_no_V_in_eV": 1.14, "largest_moment_of_an_atom_by_r²SCAN+U+V_in_μB": 0}, "structure": {"cell": {"a": 10.083, "b": 4.986, "c": 10.202, "beta": 115.64}, "sites": [["Ag", "4a", 0, 0, 0], ["Ag", "8f", 0.2378, 0.4528, 0.0945], ["V", "4e", 0, 0.5358, 0.25], ["O", "8f", 0.0931, 0.3329, 0.3979], ["O", "8f", 0.1207, 0.2653, 0.7127]], "relaxed_in": "r²SCAN", "starting_structure": "a measured one from the Crystallography Open Database"}, "notes_on_the_results": {"notes": ["U: V 6.64 eV. V: V–O 1.55 eV at 1.72 Å and 1.44 eV at 1.73 Å.", "The d shell is full on Ag1 and Ag2, which get no U, since a full shell barely responds.", "Raising the d levels of one V atom drives electrons out of its shell at 0.464 per eV with the potential held, and at 0.125 once the other electrons have responded. U is roughly the difference of those two rates' reciprocals.", "Occupations of the natural d orbitals, out of 1: V, 3.06 electrons, 0.34 × 3, 0.25 × 2 of each spin.", "Band gap: U and V give 1.14 eV, the same U alone gives 1.14 eV, and plain r²SCAN gives 1.16 eV.", "Within 0.3 eV of the k-mesh's band edges, the valence band is 52% Ag d and 41% O p, and the conduction band 25% Ag d, 17% O p and 58% other orbitals. Here d is counted on the 2+ ions' orbitals, and the other orbitals are all the rest, such as s bands and the other cations' empty shells."]}, "run_times": {"this_calculation": ["r²SCAN+U+V self-consistent Hubbard parameters by DFPT with ground states and bands (16 atoms, 9 k-points, 3-point q-mesh): 2.3 min on 16 vCPUs (AMD EPYC)."]}}